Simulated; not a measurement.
{"conductor": "Cu (fcc)", "boundary": "Σ17 (410)[001] symmetric tilt boundary", "disorientation_deg": 28.1, "guest": "S", "series": ["The resistance that guests add to the Σ17 (410)[001] symmetric tilt boundary of Cu (fcc)", "The resistance that S adds to conductors' grain boundaries"], "method": "Landauer transmission at zero bias between two semi-infinite perfect crystals, from plane-wave PAW DFT in our DFT code, in r²SCAN, PBEsol and LAK (the meta-GGA of Lebeda, Aschebrock and Kümmel), all on one structure. The junction's potential comes from a slab of 111 atoms, with about 15 Å or more of each crystal, k-points that span 38 Å or more, a Gaussian smearing of 0.1 eV and no search for lower electronic states. Each crystal's potential comes from a bulk run of its own. The plane waves fade out smoothly around 450 eV in r²SCAN, 360 eV in PBEsol and 570 eV in LAK. The conductance per area, G, is averaged over the electrons' energies at 300 K, with the atoms at rest, and is summed over 619 inequivalent k-points in r²SCAN, which the program refined. With G₁ and G₂ the perfect crystals' ballistic conductances, the specific resistance is 1/G − (1/G₁ + 1/G₂)/2, a formula that takes the arriving electrons' directions to be randomised. 1 fΩ m² is 10⁻¹⁵ Ω m². Those sizes and methods are of the cell with 3.79 guests per nm². The clean boundary has the same cutoffs, in its own repeat.", "structure_found_by": "The clean boundary is flat, ordered and at 0 K. 1,750 trials on interatomic potentials, ranked by the learned potential PET-MAD, proposed its forms. r²SCAN relaxed the best in a periodic bicrystal, whose boundaries are about 12 Å apart, and this is the lowest that ended soundly, or the simplest that ties with it. It was then set between two perfect crystals at r²SCAN's lattice, which were held at the offset of that bicrystal's grains, and r²SCAN relaxed the 18 Å between them again, in a slab with about 7 Å or more of each. At 1.26 guests per nm², a learned potential proposed the guest's sites, r²SCAN relaxed 7 of them, and the lowest sound one was taken. Each denser cell starts from that site in a smaller repeat, with no new search, so it needn't be the lowest form at its coverage, and whether it would form wasn't calculated. Every cell was relaxed as a bicrystal with guests at one of its two boundaries, whose grains could part and slide, and then between perfect crystals as the clean one was. The guests are an ordered array, and not a random one. The dilute guest had no moment over 0.1 μB, so no cell has spin.", "tests": "On 15 ordered grain boundaries in 11 conductors, 25 Å of each crystal in the slab changed the resistance by at most 0.5%. Relaxing a region about 10 Å thicker around each of those boundaries changed its resistance by at most 2%. As a second code, SIESTA with TBtrans repeated 200 of our smaller ordered boundaries in PBEsol, on the same structures and by the same formula. Of those, 95 had a guest, and 183 were drawn at random. It gave no result on 2 more. Our DFT code's whole resistance differed from SIESTA's by a median 1.3%, and by at most 20%. In seven null tests, in which the guest was the host's own atom in a shaken supercell, the resistance came within 1.5% of the clean boundary's, and our margin for a real change is twice that. Without the refined run, what the guests add in the main method moved by a median 0.2% of the clean boundary's resistance, and by at most 3%, in 51 cells of 19 cases. A null test at copper's coherent twin was then 3.6% off, so without that run the margin is 7% at a boundary that reflects under a tenth.", "lab_check": "We found no usable measurement of what a known amount of an impurity adds to a boundary's resistance. On elemental metals' clean boundaries this method missed its lab check, as in earlier studies, since real polycrystals resisted up to several times as much.", "the_dilute_site": {"about": "In r²SCAN, PBEsol and RPBE, on r²SCAN's structures, scaled to each method's lattice, at a fixed length and at 0 K. A negative energy favours the boundary over the guest's lowest site in the bulk. In 20 tests, twice the area moved such an energy by about 0.04 eV on average (3 to 6% of the mean size), and by 0.2 eV at most. The lab check above isn't of these energies.", "sort": "in place of Cu", "distance_from_the_boundary's_plane_A": 1.24, "segregation_energy_eV": {"r²SCAN": -1.04, "PBEsol": -0.94, "RPBE": -0.86}}, "by_coverage": [{"guests_per_nm2": 1.26, "guests'_spacing_along_their_rows_and_between_those_A": [9.1, 8.7], "doubts": ["Some of these results are doubtful; see the notes after them."], "results": {"r²SCAN": {"specific_resistance_fOhm_m2": 0.284, "conductance_per_fOhm_m2": 0.8583, "perfect_crystal's_ballistic_conductance_per_fOhm_m2": 1.14, "percent_of_channels_reflected": 24.4, "program's_estimate_of_the_k_sum's_error_in_the_conductance_percent": 0.7}, "PBEsol": {"specific_resistance_fOhm_m2": 0.278, "conductance_per_fOhm_m2": 0.865, "perfect_crystal's_ballistic_conductance_per_fOhm_m2": 1.14, "percent_of_channels_reflected": 24.0, "program's_estimate_of_the_k_sum's_error_in_the_conductance_percent": 0.7}, "LAK": {"specific_resistance_fOhm_m2": 0.294, "conductance_per_fOhm_m2": 0.85, "perfect_crystal's_ballistic_conductance_per_fOhm_m2": 1.13, "percent_of_channels_reflected": 25.0, "program's_estimate_of_the_k_sum's_error_in_the_conductance_percent": 0.7}}, "clean_boundary's_specific_resistance_fOhm_m2": {"r²SCAN": 0.129, "PBEsol": 0.128, "LAK": 0.133}, "added_resistance_fOhm_m2": {"r²SCAN": 0.155, "PBEsol": 0.15, "LAK": 0.16}, "added_as_percent_of_the_clean": {"r²SCAN": 120, "PBEsol": 117, "LAK": 120}, "agreement": "All 3 methods with a value have it raise the resistance, by 117% to 120%.", "in_r²SCAN": {"guest's_neighbours_within_1.25_times_its_shortest_bonds_A": {"Cu": [2.28, 2.34, 2.37, 2.37, 2.41, 2.44, 2.6, 2.6]}, "widening_over_the_clean_boundary_A": 0.01, "grains'_slide_from_the_start_A": 0.04, "largest_change_in_a_distance_under_3.5_A_from_the_start_A": 0.02, "guest's_Bader_charge_e": -0.78}, "notes_on_the_results": {"doubts": ["In r²SCAN and PBEsol and LAK this cell or the clean one lacks the second, refined self-consistent run, so their difference is less sure."]}}, {"guests_per_nm2": 3.79, "guests'_spacing_along_their_rows_and_between_those_A": [3.6, 7.4], "doubts": ["Some of these results are doubtful; see the notes after them."], "results": {"r²SCAN": {"specific_resistance_fOhm_m2": 0.644, "conductance_per_fOhm_m2": 0.656, "perfect_crystal's_ballistic_conductance_per_fOhm_m2": 1.14, "percent_of_channels_reflected": 42.3, "program's_estimate_of_the_k_sum's_error_in_the_conductance_percent": 0.6}, "PBEsol": {"specific_resistance_fOhm_m2": 0.602, "conductance_per_fOhm_m2": 0.6757, "perfect_crystal's_ballistic_conductance_per_fOhm_m2": 1.14, "percent_of_channels_reflected": 40.7, "program's_estimate_of_the_k_sum's_error_in_the_conductance_percent": 0.6}, "LAK": {"specific_resistance_fOhm_m2": 0.68, "conductance_per_fOhm_m2": 0.6399, "perfect_crystal's_ballistic_conductance_per_fOhm_m2": 1.13, "percent_of_channels_reflected": 43.5, "program's_estimate_of_the_k_sum's_error_in_the_conductance_percent": 0.7}}, "clean_boundary's_specific_resistance_fOhm_m2": {"r²SCAN": 0.129, "PBEsol": 0.128, "LAK": 0.133}, "added_resistance_fOhm_m2": {"r²SCAN": 0.515, "PBEsol": 0.474, "LAK": 0.547}, "added_as_percent_of_the_clean": {"r²SCAN": 399, "PBEsol": 370, "LAK": 411}, "agreement": "All 3 methods with a value have it raise the resistance, by 370% to 411%.", "in_r²SCAN": {"guest's_neighbours_within_1.25_times_its_shortest_bonds_A": {"Cu": [2.29, 2.31, 2.32, 2.38, 2.38, 2.5, 2.61, 2.62]}, "widening_over_the_clean_boundary_A": 0.05, "grains'_slide_from_the_start_A": 0.31, "largest_change_in_a_distance_under_3.5_A_from_the_start_A": 0.18, "guest's_Bader_charge_e": -0.79}, "notes_on_the_results": {"doubts": ["In r²SCAN and PBEsol and LAK this cell or the clean one lacks the second, refined self-consistent run, so their difference is less sure."]}}], "the_boundary": {"about": "In r²SCAN, for the clean boundary in the periodic bicrystal. A bond joins atoms within 3.05 Å. An atom is disturbed if its neighbours lie, as a root mean square, over a tenth of the shortest bond from their places in either grain.", "lattice_constants_A": [3.576, 3.576, 3.576], "energy_J_m2": 0.984, "excess_volume_A3_per_A2": 0.25, "repeat's_area_A2": 26.4, "the_boundary's_plane_is": "a mirror", "disturbed_atoms_per_nm2": 26.6, "net_bonds_missing_per_nm2": 11.4, "shortest_distances_A": {"bicrystal": {"Cu–Cu": 2.31}, "bulk": {"Cu–Cu": 2.53}}}, "structure_at_3.79_guests_per_nm2": {"guest's_place_among_the_atoms_between_counted_from_0": 18, "repeat_in_the_plane_A": [[3.5757, 0.0, 0.0], [-1.7878, 7.3714, 0.0]], "lower_crystal": {"fills_the_heights_below_A": 2.952, "vectors_A": [[-3.5757, 0.0, 0.0], [-1.7878, -7.3714, 0.0], [-1.7878, -1.7344, 0.4336]], "atoms_A": [["Cu", 1.791, 2.834, 6.204]]}, "atoms_between_A": [["Cu", 0.003, 0.233, 3.173], ["Cu", 0.003, 5.871, 3.606], ["Cu", 1.791, 4.144, 4.039], ["Cu", 0.003, 2.409, 4.467], ["Cu", 1.791, 0.669, 4.901], ["Cu", 1.791, 6.307, 5.348], ["Cu", 0.003, 4.575, 5.785], ["Cu", 1.791, 2.843, 6.193], ["Cu", 0.003, 1.122, 6.627], ["Cu", 0.003, 6.746, 7.082], ["Cu", 1.791, 4.978, 7.515], ["Cu", 0.003, 3.275, 7.975], ["Cu", 1.791, 1.609, 8.37], ["Cu", 1.791, 7.227, 8.743], ["Cu", 0.003, 5.388, 9.248], ["Cu", 1.791, 3.658, 9.854], ["Cu", 0.003, 2.058, 10.214], ["Cu", 1.791, 0.273, 10.394], ["S", 1.791, 5.775, 10.776], ["Cu", 0.003, 0.375, 12.002], ["Cu", 1.791, 2.119, 12.082], ["Cu", 0.003, 3.782, 12.423], ["Cu", 1.791, 5.507, 13.048], ["Cu", 0.003, 7.31, 13.561], ["Cu", 0.003, 1.73, 13.946], ["Cu", 1.791, 3.4, 14.289], ["Cu", 0.003, 5.091, 14.734], ["Cu", 1.791, 6.857, 15.204], ["Cu", 1.791, 1.255, 15.671], ["Cu", 0.003, 2.972, 16.096], ["Cu", 1.791, 4.69, 16.499], ["Cu", 0.003, 6.42, 16.925], ["Cu", 0.003, 0.785, 17.378], ["Cu", 1.791, 2.532, 17.827], ["Cu", 0.003, 4.267, 18.249], ["Cu", 1.791, 5.995, 18.677], ["Cu", 1.791, 0.356, 19.109], ["Cu", 0.003, 2.093, 19.55], ["Cu", 1.791, 3.829, 19.986], ["Cu", 0.003, 5.562, 20.417], ["Cu", 1.791, 7.295, 20.847]], "upper_crystal": {"fills_the_heights_above_A": 21.068, "vectors_A": [[3.5757, 0.0, 0.0], [1.7878, 7.3714, 0.0], [1.7878, 1.7344, 0.4336]], "atoms_A": [["Cu", 1.791, 2.524, 17.816]]}}, "run_times": ["r²SCAN relaxation between two leads, in our DFT code (73 atoms): 11 s on one H200.", "r²SCAN relaxation of a bicrystal and its third vector, in our DFT code, 2 runs (162 atoms): 42 to 228 s each on 32 vCPUs (AMD EPYC, AMD EPYC 9755).", "r²SCAN relaxation between two leads, in our DFT code, 2 runs (73 to 219 atoms): 91 to 804 s each on 32 vCPUs (AMD EPYC, Intel Xeon).", "r²SCAN transmission in our DFT code, 3 runs (111 to 333 atoms): 91 to 321 s each on one H100.", "PBEsol transmission in our DFT code, 2 runs (111 to 333 atoms): 68 to 255 s each on one H100.", "LAK transmission in our DFT code, 3 runs (111 to 333 atoms): 75 to 643 s each on one H100.", "r²SCAN relaxation of a bicrystal and its third vector, in our DFT code, 2 runs (54 atoms): 29 to 47 s each on 16 vCPUs (AMD EPYC 9R45, Intel Xeon 6975P-C).", "PBEsol transmission in our DFT code (111 atoms): 855 s on 32 vCPUs (AMD EPYC)."]}